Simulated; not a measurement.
{"film": "amorphous In–Ga–Zn oxide (In:Ga:Zn = 1:2:1)", "defect": "one H in an oxygen vacancy", "method": "Plane-wave PAW DFT in VASP 6.6.1, with the potentials In_d, Ga_d_GW, Zn, O and H, at 450 eV, in a periodic amorphous cell of about 72 metal atoms, made self-consistent at the one k-point (¼, ¼, ¼). Each run begins with a rough one in PBEsol, which in a charged cell gives a BRMIX warning, as it starts from neutral atoms. Every run is a single point at a structure that r²SCAN relaxed in our DFT code, in a cell that a learned potential had quenched. A defect's structure is a minimum from a search about one site. It needn't be the lowest there, nor its charge the stable one. The cell has one defect for about 100 O, and a uniform background cancels any charge. Its O are matched to the perfect film's by the least movement, which also names any vacant site, and a distance from the defect is from the nearest of that site and its H. r²SCAN and LAK are meta-GGAs, and HSE06 is a screened hybrid. A shift is a core electron's binding energy, as XPS sees it, less its element's mean in the perfect cell. An initial-state shift has no hole, and is that of the depth of r²SCAN's 1s level, for the metals too. A shift with the hole comes from the cost in total energy of taking an electron from one atom's O 1s, In 3d, Ga 2p or Zn 2p shell and out of the cell, while the valence electrons relax, without spin, and the atoms and the other core electrons are held. That cost less the 1s level's depth is set against its mean over eight O, or two atoms of that metal, drawn at random from the perfect cell, and the difference is added to the initial-state shift. A defect's cell is aligned with the perfect one on the levels of the half of the atoms that lie furthest from the defect. The atoms described are any hydroxyl's O, the nearest metal to any H on metal and, where electrons are trapped, the nearby metal or pair of metals whose spheres gain most s electrons in r²SCAN. Beside an H, those must also match the metals that hold the electrons in our DFT code. If that leaves no O or no metal, the most changed one is added, which is that within 4 Å whose 1s level the defect moves most, up or down. In, Ga and Zn count as bonded to O within 2.65, 2.35 and 2.5 Å, and to H within 2.45, 2.2 and 2.25, and H to O within 1.3.", "film's_making": "The film is modelled by 8 cubic, periodic and stoichiometric cells of 171 atoms, with no surface and no hydrogen of their own. A learned potential cooled each from a melt, at 10 K/ps from 1,900 to 700 K, at no pressure. r²SCAN relaxed the cells to zero pressure, though a cube keeps a shear stress of about 1 GPa, and aged them: it put a vacancy (neutral, and +2) or a proton at each O, or a hydride beside each metal atom, relaxed, undid that and relaxed again, and kept any form that was over 0.04 eV lower with no O–O or metal–metal bond. A wider search can still find lower ones. A sputtered or ALD film isn't made so, and its structure may differ.", "known_errors": "An initial-state shift can have the wrong sign beside a defect: in our first 450 or so defects, r²SCAN's hole added 0.4 to 1.0 eV at a hydroxyl, and took 0.3 to 1.0 eV from a metal with trapped electrons, 0.2 ± 0.1 from a hydride's metal and 0.1 ± 0.2 from an O beside a vacancy. Beside a charged defect that was alone, with no free carriers, the shifts would be roughly 0.2 eV higher for each positive charge and lower for each negative one, which can be 100% of them, and that isn't added. The few drawn atoms leave the zero of the shifts with a hole unsure by about 0.04 eV, or 8% of a shift of 0.5 eV. In five defects' cells, a cutoff of 600 eV or four k-points moved r²SCAN's shifts by at most 0.01 eV, or 2% of their mean size. Between gases, such shifts were within about 5% of those of PySCF with all electrons, though each metal had only two or three gases. No larger cell was tried, and no second code has repeated a film.", "lab_check": "Against hydroxyls' measured O 1s shifts in eight crystalline hydroxides and oxyhydroxides, r²SCAN's were 14% (0.16 eV) off on average, mostly too small, which passes our bar of 25%. LAK's and HSE06's were 12% off. In amorphous InGaZnO₄, ZnGa₂O₄ and ZnAl₂O₄, seven separations of O 1s from a metal's line, less the same in that metal's own oxide, were 92% (0.23 eV) off in r²SCAN, which misses that bar, though the sources themselves scatter by 0.1 to 0.3 eV. The shifts of metal–metal bonds in GaSe and InSe had the right sign and were 33% too small, but are too few for a test. No shift at a vacancy or a hydride was checked.", "series": "XPS shifts: single H atoms in oxygen vacancies in amorphous In–Ga–Zn oxide (In:Ga:Zn = 1:2:1)", "cell": {"name": "cell 8, site 122", "atoms_with_no_defect": "In18 Ga36 Zn18 O99", "side_Å": 12.93, "film's_density_g/cm³": 5.66}, "charge": "−1", "hydrogen_is": "H on metal", "metals_about_the_vacant_site_in_the_perfect_film": "InGa2", "atoms_within_4_Å_of_the_defect_or_described_below,_by_their_numbers_in_this_cell,_xyz_in_Å": "the vacant site: 0.28 0.41 0.53; H 170: 0.00 0.00 0.00; Ga 34: -0.61 -1.47 0.09; Ga 29: 1.76 1.06 0.04; Ga 26: 1.68 1.16 2.43; O 150: -2.48 -0.99 -0.12; O 102: -0.87 -1.85 -1.78; O 118: 1.21 2.66 -0.82; O 115: 2.32 0.15 -1.61; O 149: -2.04 0.98 2.04; O 106: 0.77 -2.73 0.47; O 155: 0.18 0.63 3.42; O 111: -1.14 -2.07 1.95; In 12: -2.89 1.04 0.21; O 160: -1.83 2.71 -0.68; Ga 28: -2.48 -0.87 -2.15; In 16: -0.86 2.51 2.96; O 125: -0.08 1.48 -3.09; Ga 22: -0.29 2.90 -1.83; Ga 27: 1.36 0.35 -3.17; O 95: 1.20 2.96 2.70; Ga 32: -2.15 -0.74 2.77; O 158: 3.69 1.65 0.05", "about_this_form": ["A wider search in r²SCAN has since found a lower form at this site and charge.", "Its H is bonded as at charge +1, and metals nearby trap the two further electrons. Except in Ga-rich films with no In, such forms nearly always lie over their site's form at +1 in HSE06, even with the Fermi level at the conduction edge.", "The film doesn't go back once this defect is undone, so its changes include a lasting rearrangement."], "atoms": [{"line": "O 1s of atom 95", "is": "the most changed O within 4 Å", "neighbours_(and_how_many_O_each_metal_has)": "Ga at 1.88 Å (3 O), Zn at 1.89 Å (4 O), In at 2.12 Å (5 O)", "from_the_defect_Å": 3.48, "in_the_perfect_film": "Ga at 1.88 Å (4 O), Zn at 1.95 Å (4 O), In at 2.17 Å (6 O), Ga at 2.22 Å (5 O)", "moved_from_there_Å": 1.15, "initial-state_shift_in_r²SCAN_eV": -0.76, "of_which_the_change_from_the_perfect_film_eV": -0.9, "shift_with_the_hole_eV": {"r²SCAN": -0.94, "LAK": -0.96, "HSE06": -1.0}}, {"line": "Ga 2p of atom 34", "is": "the nearest metal to an H on metal", "neighbours": "O at 1.91, 1.92, 1.94 and 2.02 Å; H at 1.60 Å; nearest metal Ga at 2.93 Å", "from_the_defect_Å": 1.6, "in_the_perfect_film": "O at 1.89, 1.89, 1.94, 1.97 and 2.05 Å; nearest metal Ga at 2.96 Å", "moved_from_there_Å": 0.25, "initial-state_shift_in_r²SCAN_eV": -0.18, "of_which_the_change_from_the_perfect_film_eV": -0.11, "shift_with_the_hole_eV": {"r²SCAN": -0.4, "LAK": -0.41, "HSE06": -0.42}}, {"line": "Ga 2p of atom 29", "is": "a metal with a share of the trapped electrons", "neighbours": "O at 1.89, 1.97 and 2.02 Å; H at 2.05 Å; nearest metal Ga at 2.40 Å", "from_the_defect_Å": 1.69, "in_the_perfect_film": "O at 1.83, 1.86, 1.88, 1.98 and 2.22 Å; nearest metal Ga at 2.80 Å", "moved_from_there_Å": 0.21, "s_electrons_gained_in_r²SCAN": 0.15, "initial-state_shift_in_r²SCAN_eV": -0.04, "of_which_the_change_from_the_perfect_film_eV": 0.01, "shift_with_the_hole_eV": {"r²SCAN": -0.49, "LAK": -0.53, "HSE06": -0.53}}, {"line": "Ga 2p of atom 26", "is": "a metal with a share of the trapped electrons", "neighbours": "O at 1.87, 1.88 and 1.88 Å; nearest metal Ga at 2.40 Å", "from_the_defect_Å": 2.48, "in_the_perfect_film": "O at 1.81, 1.84, 1.84 and 1.88 Å; nearest metal Ga at 2.89 Å", "moved_from_there_Å": 1.18, "s_electrons_gained_in_r²SCAN": 0.07, "initial-state_shift_in_r²SCAN_eV": -0.45, "of_which_the_change_from_the_perfect_film_eV": -0.23, "shift_with_the_hole_eV": {"r²SCAN": -0.87, "LAK": -0.96, "HSE06": -0.94}}], "other_atoms_within_4_Å": {"columns": "the atom (and its neighbours), its distance from the defect in Å, its initial-state shift in r²SCAN, and the change in that from the perfect film, in eV", "rows": ["O 150 (InGa2Zn) 2.67 -0.38 -0.11", "O 102 (InGa2) 2.71 -0.38 -0.08", "O 118 (Ga2Zn) 2.79 -0.34 0.00", "O 115 (Ga3) 2.83 0.40 0.34", "O 149 (In2Ga) 2.83 -0.26 -0.03", "O 106 (Ga3) 2.88 -0.02 0.03", "O 155 (InGaZn) 2.90 -0.56 -0.04", "O 111 (Ga3) 3.06 0.00 0.05", "In 12 (5 O) 3.08 -0.29 -0.08", "O 160 (InGa2, was In2Ga2) 3.34 0.48 -0.19", "Ga 28 (5 O) 3.39 -0.45 0.03", "In 16 (5 O, was 6 O) 3.41 -0.01 -0.03", "O 125 (InGa2) 3.43 0.49 0.01", "Ga 22 (4 O) 3.44 0.18 -0.07", "Ga 27 (4 O) 3.47 0.34 0.18", "Ga 32 (4 O) 3.50 0.23 0.01", "O 158 (Ga2Zn2, was Ga2Zn) 3.66 -0.10 -0.18"]}, "initial-state_shifts_in_r²SCAN_of_the_cell's_98_O": {"mean_change_from_the_perfect_film_of_the_12_within_4_Å_eV": -0.09, "greatest_eV": {"here": 0.79, "at_the_same_sites_in_the_perfect_film": 0.93}, "number_over_+0.8_eV": {"here": 0, "at_the_same_sites_in_the_perfect_film": 1}}, "rough_addition_to_the_shifts_beside_the_defect_if_it_were_alone,_with_no_background_or_free_carriers,_as_a_point_charge_in_the_film's_calculated_static_permittivity_eV": -0.21, "mean_seconds_for_one_hole_on_16_vCPUs,_with_the_last_two_starting_from_r²SCAN's_orbitals": {"the start in PBEsol": 280, "r²SCAN": 440, "LAK": 519, "HSE06": 2963}, "run_times": ["r²SCAN ground state, with core levels and field gradients, in VASP, 2 runs (171 atoms): 720 to 1,088 s each on 16 vCPUs (AMD EPYC, Intel Xeon).", "single points with a core hole in r²SCAN, then LAK, then HSE06, in VASP, 4 runs (171 atoms): 3,578 to 4,797 s each on 16 vCPUs (AMD EPYC, Intel Xeon).", "LAK ground state, with core levels and field gradients, in VASP (171 atoms): 1,014 s on 16 vCPUs (AMD EPYC).", "HSE06 ground state, with core levels and field gradients, in VASP (171 atoms): 3,962 s on 16 vCPUs (AMD EPYC)."]}